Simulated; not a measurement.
{"formula": "La2AuZn3Ge4", "space_group": "P-4m2", "property": "plasma frequency and Fermi velocity", "method": {"name": "r²SCAN", "program": "The DFT code and BoltzTraP2 26.3.1", "known_error": "In our tests on 28 metals, its plasma frequencies missed the measured ones by 13% in the median and were mostly too high, most of all in the magnets Fe and FeSn, at 1.7 and 2.6 times the measured."}, "notes": ["BoltzTraP2 interpolated the bands from 252 irreducible k-points. The sums over the Fermi surface are at 300 K, without spin–orbit coupling. The plasma frequency is Drude's, unscreened. All electrons are taken to have one mean free path λ, which isn't calculated. Correlations that make electrons heavier are left out."], "values": {"plasma_frequency_eV": 4.52, "rms_fermi_velocity_1e5_m_per_s": 9.12, "resistivity_times_mean_free_path_1e-16_ohm_m2": 24.5, "lowest_plasma_frequency_eV": 1.79, "highest_plasma_frequency_eV": 5.39, "resistivity_times_mean_free_path_along_best_axis_1e-16_ohm_m2": 18.0, "resistivity_times_mean_free_path_along_worst_axis_1e-16_ohm_m2": 87.8}, "structure": {"cell": {"a": 4.422, "c": 10.259}, "sites": [["La", "2g", 0, 0.5, 0.251], ["Au", "1a", 0, 0, 0], ["Zn", "1b", 0.5, 0.5, 0], ["Zn", "2g", 0, 0.5, 0.6249], ["Ge", "1c", 0.5, 0.5, 0.5], ["Ge", "1d", 0, 0, 0.5], ["Ge", "2g", 0, 0.5, 0.8617]], "relaxed_in": "r²SCAN", "starting_structure": "a calculated one from the Alexandria database"}, "ground_state": {"method": "r²SCAN", "program": "dft", "energy_above_hull_meV_per_atom": 24, "magnetic_order": "none"}, "notes_on_the_results": {"notes": ["The plasma frequency is 5.39 eV in the ab plane and 1.79 along c, with a root mean square of 4.52. On their own k-mesh, these sums have 0.19 states per eV and atom at the Fermi level.", "The resistivity times λ is 18.0 × 10⁻¹⁶ Ω m² in the ab plane and 87.8 along c, with a harmonic mean of 24.5."]}, "run_times": {"this_property": ["r²SCAN single point with band energies (10 atoms, 256 k-points, bands at 50 k-points): 32 s on 4 vCPUs (AMD EPYC).", "r²SCAN single point with band energies, 4 runs (10 atoms, 256 k-points): from 16 s (bands at 252 k-points) to 33 s (bands at 320 k-points) on 16 vCPUs (AMD EPYC), summing to 95 s.", "BoltzTraP2, band interpolation and Boltzmann transport, 3 runs (10 atoms, 6 bands): from 7 s (115 irreducible k-points) to 9 s (252 irreducible k-points) on 4 vCPUs (AMD EPYC), summing to 24 s.", "Together these used 29 vCPU-minutes."]}}